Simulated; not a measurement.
{"property": "how strain changes a hop's barrier", "host": "zinc-blende GaP", "formula": "GaP", "defect": "an interstitial H", "symbol": "H_i", "method": "Plane-wave PAW DFT, in a supercell of 256 sites with one k-point away from Γ, Gaussian smearing of 0.01 eV and no symmetry, at 0 K and without vibrations, dispersion or spin–orbit coupling. The starts are the lowest form and the highest saddle of the lowest path for long-range travel that a search with elastic bands had found in r²SCAN, without strain and with an older build. r²SCAN relaxed the atoms to 0.005 eV/Å without strain, and to 0.01 at each strain of the series. The saddle, to twice those forces, came from a minimum-mode search that tested its curvature and order once but not its ends, and was mostly followed by relaxations across that mode and our own Newton steps along it. HSE06 and PBEsol each moved the atoms again, without strain. Each method has its own lattice and elastic constants, and its cutoff's middle is 570 eV in r²SCAN, 510 eV in HSE06 and 510 eV in PBEsol. Each relaxed cell was searched for lower electronic states. A strained one starts from the unstrained structure and magnetic order, so another form may come lower under strain. Dipoles come from the stress less the perfect supercell's, averaged over the defect's own symmetry. Charged formation energies have Kumagai and Oba's correction, with r²SCAN's static permittivity and its slope in the strain. Their dipoles take the band edge's own slope, in place of the program's estimated offset. A barrier is a plain difference of energies.", "known_error": "This kind missed its check against measurements. The main methods missed five measured migration volumes, all small, by 93% of their mean size on average. Only one was in a host with a gap, germanium, where r²SCAN has the right sign but over twice the size. No saddle's anisotropy was checked. A migration volume can depend on the supercell's size, mostly in oxides and Ge. In r²SCAN a larger supercell changed 13 of 77 migration volumes by over 10% and 0.5 Å³, with a median of 19% among those. Ten of them were among the 32 in oxides, and two among the five in Ge.", "definitions": "Strain and stress are positive in tension. The conventional cell's a lies along x and its b in the plane of x and y, and tensors are listed as xx, yy, zz, yz, xz and xy. The elastic dipole is minus the formation energy's slope in the strain, with the atoms' chemical potentials fixed. The relaxation volume is that energy's slope in the pressure, where 1 Å³ is 6.24 meV/GPa. It's the crystal's change of volume at a fixed number of sites. An atom's listed neighbours are only its nearest, and may leave out bonds that are over about a tenth longer. A charged defect's values depend on where its electrons go, and have the Fermi level tied to the valence band's top unless they name the conduction band. Where a strain splits either edge, dipoles and slopes take its mean. The barrier is the saddle's energy over the lowest form's, which needn't lie beside it, and leaves out the defect's formation. The migration dipole is the saddle's less the mean over the lowest form's orientations, and a positive migration volume means that pressure raises the barrier. Under biaxial strain the crystal is a film on the named plane with a free face, and under uniaxial stress a bar along the named direction with free sides, both by linear elasticity. Slopes are for the printed orientation under each equivalent plane or direction. The series takes at each sign the one that lowers the energy most, as if the defect could turn, and does so for the form and the saddle separately, so it gives the easiest copy of this hop, which needn't be enough for long-range travel. The barrier's slopes hold only while a strain splits the lowest form's orientations by less than kT.", "notes": ["This charge needn't be the stable one at a given Fermi level.", "The series has no value for the saddle at a biaxial strain of +1%, a biaxial strain of +2% and a uniaxial strain of +1%, since the search left this saddle."], "host_crystal": {"space_group": "F-43m", "a_b_c_Å": {"r²SCAN": [5.452, 5.452, 5.452], "HSE06": [5.465, 5.465, 5.465], "PBEsol": [5.438, 5.438, 5.438]}, "volume_per_atom_Å3": {"r²SCAN": 20.26, "HSE06": 20.4, "PBEsol": 20.1}, "bulk_modulus_GPa": {"r²SCAN": 88, "HSE06": 88, "PBEsol": 85}, "elastic_constants_in_r²SCAN_GPa": {"C11": 142, "C12": 61, "C44": 73}, "band_gap_eV": {"r²SCAN": 1.85, "HSE06": 2.27, "PBEsol": 1.46}, "gap_under_pressure_meV_per_GPa": {"r²SCAN": -19.1, "HSE06": -19.7, "PBEsol": -21.2}}, "lowest_form": {"charge": -1, "net_spin_μB": 0, "structure_in_r²SCAN": {"point_group_within_0.04_Å": "3m", "in_words": "One H lies between the sites, with 1 Ga at 1.72 Å. The host's other largest moves are Ga by 0.51 Å.", "nearest_atoms_Å": ["H 0.00 0.00 0.00", "Ga 0.99 -0.99 0.99"]}, "Bader_charges_and_volumes_in_r²SCAN": "H -0.49 e and 6.5 Å³; the perfect host's Ga +0.92 e and 14.7 Å³; the perfect host's P -0.92 e and 25.8 Å³", "elastic_dipole_eV": {"r²SCAN": [1.3, 1.3, 1.3, 0.7, -0.7, 0.7], "HSE06": [1.2, 1.2, 1.2, 0.7, -0.7, 0.7], "PBEsol": [0.6, 0.6, 0.6, 0.7, -0.7, 0.7]}, "relaxation_volume_Å3": {"r²SCAN": 2.3, "HSE06": 2.3, "PBEsol": 1.2}, "relaxation_volume_with_the_Fermi_level_at_the_conduction_band_Å3": {"r²SCAN": 5.4, "HSE06": 5.4, "PBEsol": 4.6}}, "saddle": {"charge": -1, "net_spin_μB": 0, "structure_in_r²SCAN": {"point_group_within_0.04_Å": "3m", "in_words": "One H lies between the sites, with 3 Ga at 2.28 Å and 3 P at 2.29 Å.", "nearest_atoms_Å": ["H 0.00 0.00 0.00", "Ga 0.46 -0.46 2.19", "Ga -2.18 -0.46 -0.45", "Ga 0.46 2.18 -0.45", "P 1.87 0.93 0.94", "P -0.93 0.93 -1.87", "P -0.93 -1.87 0.94"]}, "Bader_charges_and_volumes_in_r²SCAN": "H -0.41 e and 6.9 Å³", "elastic_dipole_eV": {"r²SCAN": [1.0, 1.0, 1.0, -2.7, 2.7, 2.7], "HSE06": [1.0, 1.0, 1.0, -2.7, 2.7, 2.7], "PBEsol": [0.8, 0.8, 0.8, -2.7, 2.7, 2.7]}, "relaxation_volume_Å3": {"r²SCAN": 1.9, "HSE06": 1.9, "PBEsol": 1.5}, "relaxation_volume_with_the_Fermi_level_at_the_conduction_band_Å3": {"r²SCAN": 4.9, "HSE06": 5.0, "PBEsol": 4.9}}, "hop": {"largest_moves_between_its_ends": "H by (1.2, -1.1, -1.5) Å", "barrier_eV": {"r²SCAN": 0.94, "HSE06": 0.98, "PBEsol": 0.77}, "migration_dipole_eV": {"r²SCAN": [-0.2, -0.2, -0.2, -2.7, 2.7, 2.7], "HSE06": [-0.2, -0.2, -0.2, -2.7, 2.7, 2.7], "PBEsol": [0.2, 0.2, 0.2, -2.7, 2.7, 2.7]}, "migration_volume_Å3": {"r²SCAN": -0.4, "HSE06": -0.4, "PBEsol": 0.4}, "slopes_of_the_barrier": {"meV_per_%_of_biaxial_strain": {"(0 0 1), (0 1 0), (1 0 0)": {"r²SCAN": 3, "HSE06": 2, "PBEsol": -2}}, "meV_per_%_of_strain_under_uniaxial_stress": {"[1 1 0], [0 1 -1], [1 0 1]": {"r²SCAN": -27, "HSE06": -26, "PBEsol": -29}, "[1 -1 0], [1 0 -1], [0 1 1]": {"r²SCAN": 29, "HSE06": 29, "PBEsol": 27}}}, "classical_rates_with_an_assumed_prefactor_of_1e13_per_s": {"at_400_°C": {"log10_of_hops_per_s": {"r²SCAN": 6.0, "HSE06": 5.7, "PBEsol": 7.2}, "factor_at_1_GPa_of_pressure": {"r²SCAN": 1.0, "HSE06": 1.0, "PBEsol": 0.96}, "range_of_the_methods_in_decades": 1.6}}}, "agreement_of_the_methods": "Each of the defect's volumes and slopes has 3 methods. Of the 6 that aren't close to zero, they agree on every sign, and their range is a median 13% of the largest size.", "series_in_r²SCAN": {"hydrostatic_pressure": {"volume_change_%": [-1.5, 0.0, 1.5], "pressure_GPa": [1.36, 0.0, -1.27], "lowest_form": {"mean_distance_from_H_to_its_1_nearest_Ga_Å": [1.727, 1.719, 1.708]}, "saddle": {"mean_distance_from_H_to_its_3_nearest_Ga_Å": [2.267, 2.277, 2.287]}, "barrier_eV": [0.937, 0.94, 0.944]}, "biaxial_strain_on_(0 0 1)_unless_another_is_named": {"strain_%": [-2.0, -1.0, 0.0, 1.0, 2.0], "stress_GPa": [-3.24, -1.56, 0.0, 1.46, 2.82], "volume_change_per_unit_strain": 1.15, "lowest_form": {"mean_distance_from_H_to_its_1_nearest_Ga_Å": [1.736, 1.726, 1.719, 1.71, 1.702]}, "saddle": {"mean_distance_from_H_to_its_3_nearest_Ga_Å": [2.287, 2.281, 2.277, null, null]}, "barrier_eV": [0.876, 0.918, 0.94, null, null]}, "uniaxial_stress_along_[1 1 0]_unless_another_is_named": {"strain_%": [-1.0, 0.0, 1.0], "stress_GPa": [-1.52, 0.0, 1.45], "volume_change_per_unit_strain": 0.56, "lowest_form": {"direction": ["[1 -1 0]", null, "[1 1 0]"], "mean_distance_from_H_to_its_1_nearest_Ga_Å": [1.723, 1.719, 1.714]}, "saddle": {"direction": ["[1 -1 0]", null, null], "mean_distance_from_H_to_its_3_nearest_Ga_Å": [2.279, 2.277, null]}, "barrier_eV": [0.919, 0.94, null]}}, "run_times": ["r²SCAN relaxation and search for lower states of the perfect supercell, in the DFT code (256 atoms): 223 s on 32 vCPUs (AMD EPYC).", "r²SCAN relaxation and search for lower states, in the DFT code (257 atoms): 202 s on 32 vCPUs (AMD EPYC).", "r²SCAN relaxations and searches for lower states under strain of the perfect supercell, in the DFT code, 4 runs (256 atoms): 277 to 584 s each on 32 vCPUs (AMD EPYC).", "r²SCAN relaxations and searches for lower states under strain, in the DFT code (257 atoms): 1,282 s on 32 vCPUs (AMD EPYC).", "r²SCAN saddle search and search for lower states, in the DFT code (257 atoms): 1,164 s on 32 vCPUs (AMD EPYC).", "r²SCAN saddle searches and searches for lower states under strain, in the DFT code (257 atoms): 3,529 s on 32 vCPUs (AMD EPYC).", "HSE06 relaxation and search for lower states of the perfect supercell, in the DFT code (256 atoms): 81 s on one H100.", "HSE06 relaxation and search for lower states, in the DFT code (257 atoms): 86 s on one H200.", "HSE06 saddle search and search for lower states, in the DFT code (257 atoms): 101 s on one H100.", "PBEsol relaxation and search for lower states of the perfect supercell, in the DFT code (256 atoms): 137 s on 32 vCPUs (AMD EPYC).", "PBEsol relaxation and search for lower states, in the DFT code (257 atoms): 123 s on 32 vCPUs (AMD EPYC).", "PBEsol saddle search and search for lower states, in the DFT code (257 atoms): 223 s on 32 vCPUs (AMD EPYC)."]}